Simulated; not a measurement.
{"material": "amorphous Si₈₃Zr₁₇ oxynitride with 76% N", "family": "silicate glasses and oxynitrides", "design": {"base": "Si", "second": "Zr", "second_percent": 17, "third": null, "third_percent": 0, "fourth": null, "fourth_percent": 0, "nitrogen": 76}, "nominal_atomic_percent": {"N": 44.97, "O": 14.2, "Si": 33.89, "Zr": 6.94}, "method": "One cell of this glass, which learned potentials quenched from the melt and DFT then relaxed. One cell's values scatter about the glass's. Springs kept the hot anions from pairing. So fast a quench leaves more disorder than a real glass has, and the composition may really crystallise or unmix. VASP then calculated the cells in r²SCAN+rVV10 at one k-point, without spin. A cell counts as relaxed if no force is over 0.15 eV/Å. A learned potential proposes how the ions follow a strain or a field, and directions in which it slides are pinned. That can leave one cell's modulus a fifth too high. The moduli are Voigt's averages, an upper bound. Neighbours are counted within 1.32 times the cation's usual distance to its three nearest anions, and their means are over the cations. The mean bond length averages each kind of bond's median. The formation energy is from the elements' crystals and molecules, whose runs had their own cutoff and k-meshes, with no correction. The electrons' responses are plain r²SCAN's. The spectrum is of independent electrons on a finer mesh, with the empty bands raised by HSE06's shift. Tauc's line is fitted where α is 30,000 to 200,000 per cm, and no gap is given where it ends well below the cells' lowest transitions. The index is at 633 nm, from ε∞ in a finite field, with that spectrum's dispersion.", "check_against_measurements": {"summary": "Against measurements on dense films and bulk glasses of oxides and oxynitrides, this method's mean error, and its root-mean-square error in a change, were: density 1% low and 5% (45 cases); Young's modulus 18% low and 21% (29 cases); index 1% high and 3% (34 cases); dielectric constant κ 3% low and 37% (76 cases); Tauc gap 13% low and 23% (31 cases, and 1 with no value). Over amorphous materials of all sorts, they were 1% high and 2% for 50 bond lengths, and 1% high and 13% for 53 coordination numbers. No formation energy or thermal conductivity was compared.", "properties": {"density": {"bar": "met", "least_change_taken_as_resolved": "12%"}, "Young's modulus": {"bar": "missed, with an error in a change of 21% (23% among films), against a bar of 11% and 64% for predicting no change", "least_change_taken_as_resolved": "26%"}, "refractive index": {"bar": "missed, with an error in a change of 4.1% among films, against a bar of 3.5% and 19% for predicting no change", "least_change_taken_as_resolved": "7%"}, "dielectric constant κ": {"bar": "missed, with an error in a change of 37% (45% among films), against a bar of 15% and 90% for predicting no change", "least_change_taken_as_resolved": "45%"}, "Tauc gap": {"bar": "missed, with an error in a change of 23%, against a bar of 9% and 39% for predicting no change", "least_change_taken_as_resolved": "26%"}, "mean bond length": {"bar": "missed, with an error in a change of 2.7% among films, against a bar of 2% and 22% for predicting no change", "least_change_taken_as_resolved": "4%"}, "mean coordination number": {"bar": "missed, with an error in a change of 13% (15% among films), against a bar of 10% and 69% for predicting no change", "least_change_taken_as_resolved": "17%"}}}, "atoms_in_the_cell": {"N": 44, "O": 14, "Si": 33, "Zr": 7}, "density_g_per_cm3": 3.436, "youngs_modulus_gpa": 197.307, "mean_coordination": 4.275, "mean_bond_length_angstrom": 1.819, "formation_energy_ev_per_atom": -1.606, "static_dielectric_constant": 9.897, "refractive_index": 2.069, "tauc_gap_ev": 3.566, "bulk_modulus_gpa": 142.998, "shear_modulus_gpa": 77.678, "electronic_dielectric_constant": 4.119, "hse06_gap_between_levels_at_gamma_ev": 3.574, "failures": [], "structure_from_the_learned_potential": {"cubic_cell_side_angstrom": 10.519, "positions_angstrom": {"N": [[0.051, 0.95, 5.794], [4.444, 1.058, 9.347], [9.875, 2.162, 9.314], [3.268, 6.039, 3.968], [4.985, 4.016, 9.898], [0.076, 6.498, 6.671], [5.408, 1.045, 5.614], [5.216, 9.127, 5.648], [9.98, 10.013, 10.157], [7.178, 3.06, 4.83], [6.641, 7.216, 2.572], [8.102, 7.173, 4.95], [2.787, 5.776, 9.326], [9.748, 3.977, 5.783], [6.985, 4.911, 1.074], [2.773, 10.439, 4.643], [2.084, 3.047, 9.678], [0.054, 4.729, 8.708], [8.281, 2.049, 7.088], [1.665, 6.769, 1.77], [4.391, 6.23, 1.029], [1.887, 4.457, 6.973], [3.933, 1.103, 1.742], [3.3, 7.521, 7.292], [0.905, 9.361, 1.717], [4.332, 3.671, 5.332], [9.263, 7.682, 2.338], [6.279, 10.087, 3.258], [3.683, 8.586, 2.412], [7.461, 7.425, 7.413], [7.864, 3.562, 9.43], [0.78, 1.544, 1.058], [0.722, 5.619, 4.094], [7.401, 0.568, 9.22], [5.52, 6.365, 5.321], [6.352, 2.292, 1.031], [0.614, 8.668, 5.242], [10.182, 3.014, 3.317], [5.521, 9.066, 8.611], [8.53, 5.075, 3.338], [9.5, 9.863, 7.754], [1.62, 0.494, 8.939], [3.483, 10.147, 7.208], [7.716, 8.441, 10.02]], "O": [[1.845, 2.774, 4.867], [3.091, 2.108, 7.143], [7.984, 10.266, 5.603], [1.077, 8.237, 8.684], [5.493, 4.804, 3.132], [3.096, 8.163, 10.224], [10.043, 4.007, 0.797], [5.634, 6.495, 9.192], [7.416, 4.875, 6.716], [1.893, 4.016, 2.108], [5.947, 10.204, 0.723], [5.574, 2.183, 3.281], [0.757, 0.647, 3.569], [8.854, 0.07, 1.907]], "Si": [[5.625, 0.949, 2.018], [8.52, 9.779, 9.311], [9.077, 0.619, 6.547], [3.211, 7.494, 1.217], [1.948, 5.498, 2.947], [1.077, 10.233, 4.985], [8.102, 3.514, 6.144], [5.577, 2.54, 4.885], [5.856, 5.852, 1.834], [0.501, 3.13, 1.796], [0.367, 7.836, 2.039], [9.566, 3.815, 9.75], [4.452, 5.617, 9.902], [8.233, 2.003, 8.793], [6.637, 7.745, 8.849], [8.227, 6.721, 3.318], [2.538, 7.444, 8.831], [3.161, 0.884, 8.231], [5.762, 10.508, 9.575], [4.619, 5.19, 4.558], [2.796, 3.288, 6.09], [4.458, 8.766, 7.3], [4.048, 0.015, 5.687], [0.148, 4.855, 6.97], [6.449, 10.314, 4.983], [1.817, 4.475, 8.774], [0.488, 9.744, 8.822], [9.917, 4.578, 4.131], [0.917, 1.792, 9.812], [10.324, 0.045, 1.222], [7.023, 6.387, 6.115], [6.549, 3.684, 0.005], [0.447, 2.038, 4.494]], "Zr": [[3.869, 2.484, 0.22], [9.303, 8.016, 6.362], [2.615, 10.367, 2.518], [1.745, 6.947, 5.619], [5.064, 8.0, 3.833], [7.571, 9.028, 1.622], [7.253, 3.472, 2.718]]}}, "structure_relaxed_by_dft": {"cubic_cell_side_angstrom": 10.515, "positions_angstrom": {"N": [[0.032, 0.938, 5.779], [4.44, 1.063, 9.336], [9.872, 2.181, 9.302], [3.275, 6.06, 3.964], [4.982, 4.012, 9.894], [0.075, 6.485, 6.653], [5.407, 1.048, 5.615], [5.224, 9.123, 5.648], [9.993, 10.009, 10.153], [7.178, 3.058, 4.823], [6.632, 7.222, 2.589], [8.094, 7.171, 4.958], [2.79, 5.773, 9.322], [9.755, 3.944, 5.774], [6.979, 4.909, 1.088], [2.781, 10.413, 4.632], [2.082, 3.042, 9.67], [0.059, 4.733, 8.699], [8.258, 2.037, 7.082], [1.67, 6.767, 1.762], [4.392, 6.231, 1.026], [1.891, 4.455, 6.971], [3.931, 1.106, 1.719], [3.307, 7.504, 7.285], [0.909, 9.353, 1.728], [4.324, 3.672, 5.329], [9.254, 7.69, 2.35], [6.272, 10.12, 3.247], [3.698, 8.593, 2.399], [7.462, 7.43, 7.417], [7.856, 3.568, 9.429], [0.778, 1.546, 1.054], [0.729, 5.606, 4.092], [7.402, 0.57, 9.227], [5.517, 6.362, 5.332], [6.371, 2.284, 1.035], [0.619, 8.658, 5.247], [10.17, 3.011, 3.307], [5.523, 9.063, 8.613], [8.521, 5.074, 3.342], [9.501, 9.866, 7.755], [1.618, 0.498, 8.918], [3.472, 10.126, 7.2], [7.72, 8.441, 10.027]], "O": [[1.839, 2.765, 4.869], [3.098, 2.096, 7.127], [7.973, 10.247, 5.602], [1.081, 8.229, 8.668], [5.491, 4.809, 3.141], [3.092, 8.168, 10.214], [10.049, 4.011, 0.788], [5.637, 6.496, 9.194], [7.433, 4.873, 6.723], [1.892, 4.02, 2.103], [5.936, 10.203, 0.724], [5.556, 2.184, 3.278], [0.766, 0.65, 3.563], [8.85, 0.066, 1.9]], "Si": [[5.62, 0.953, 2.026], [8.522, 9.778, 9.317], [9.063, 0.61, 6.547], [3.211, 7.497, 1.211], [1.952, 5.506, 2.94], [1.081, 10.228, 4.98], [8.101, 3.503, 6.143], [5.574, 2.541, 4.884], [5.855, 5.859, 1.84], [0.501, 3.13, 1.792], [0.363, 7.828, 2.041], [9.554, 3.832, 9.741], [4.456, 5.613, 9.899], [8.229, 2.009, 8.791], [6.642, 7.748, 8.857], [8.22, 6.721, 3.322], [2.544, 7.439, 8.824], [3.166, 0.876, 8.218], [5.756, 10.509, 9.568], [4.617, 5.188, 4.562], [2.796, 3.284, 6.084], [4.463, 8.751, 7.299], [4.045, 0.022, 5.691], [0.149, 4.84, 6.961], [6.437, 10.311, 4.976], [1.819, 4.473, 8.773], [0.493, 9.737, 8.814], [9.91, 4.576, 4.128], [0.91, 1.788, 9.8], [10.329, 0.04, 1.228], [7.023, 6.383, 6.128], [6.543, 3.69, 0.009], [0.432, 2.042, 4.494]], "Zr": [[3.855, 2.492, 0.217], [9.304, 8.016, 6.352], [2.616, 10.365, 2.512], [1.741, 6.935, 5.624], [5.023, 7.972, 3.857], [7.547, 9.037, 1.633], [7.256, 3.466, 2.715]]}}, "run_times": ["melt and quench on the learned potential PET-MAD-S 1.6 (with VASP's single points, to correct its pressure), 6 runs (98 atoms): 4,799 to 6,306 s each on 4 vCPUs (AMD EPYC).", "r²SCAN+rVV10 relaxation in VASP, 6 runs (98 atoms): 204 to 442 s each on 16 vCPUs (AMD EPYC, Intel Xeon).", "r²SCAN response to a field in VASP, 4 runs (98 atoms): 706 to 1,336 s each on 16 vCPUs (AMD EPYC, Intel Xeon).", "r²SCAN+rVV10 force constants in VASP, 4 runs (98 atoms): 330 to 584 s each on 16 vCPUs (AMD EPYC).", "r²SCAN+rVV10 elastic constants in VASP, 6 runs (98 atoms): 629 to 1,183 s each on 16 vCPUs (AMD EPYC).", "HSE06 levels in VASP, 4 runs (98 atoms): 86 to 230 s each on 16 vCPUs (AMD EPYC).", "r²SCAN optical spectrum in VASP, 4 runs (98 atoms): 420 to 668 s each on 16 vCPUs (AMD EPYC, Intel Xeon)."]}